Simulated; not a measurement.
{"formula": "PdPtIn2", "space_group": "P4/mmm", "property": "optical response and colour of a metal", "method": {"name": "r²SCAN", "program": "dft", "known_error": "In our tests on 21 metals, its reflectance near 633 nm missed the measured one by 4 percentage points in the median, but by 19 to 28 in copper, TiN and AuAl₂, and in an earlier test by 38 in VN."}, "notes": ["The spectrum is that of independent particles, without local fields or spin–orbit coupling. The free electrons' damping isn't calculated, but taken as 0.1 eV. The transitions between bands are smeared by 0.1 eV, and their lifetimes, which would smooth peaks and dips, are left out.", "A reflectance is a flat surface's at normal incidence, and the colour is that of its mirror reflection in daylight. They and ε are means over polarisations. The film is free-standing and has that mean ε, and the sunlight is AM1.5G. The sphere is far smaller than the wavelength, and a value for a range is a mean over photon energy.", "The lowest plasmon is taken as the first energy at which ε₁ rises through zero with an ε₂ under 2, or under 5 if that zero is sharp. The strongest peak of energy loss can lie far higher. Over 8 eV ε₁ often grazes zero, so the plasmon can be many eV wide, and another zero could have counted. Its energy hasn't been tested against measurement."], "structure": {"cell": {"a": 4.584, "c": 3.342}, "sites": [["Pd", "1a", 0, 0, 0], ["Pt", "1c", 0.5, 0.5, 0], ["In", "2e", 0, 0.5, 0.5]], "relaxed_in": "r²SCAN", "starting_structure": "a calculated one from the Alexandria database"}, "values": {"unscreened_plasma_energy_of_free_electrons_eV": 7.59, "least_unscreened_plasma_energy_over_polarisations_eV": 7.45, "polarisation_of_plasmon_and_onset": "none, as they are those of the mean ε", "lowest_plasmon_eV": 11.52, "interband_onset_eV": null, "reflectance_percent": {"450 nm": 47, "550 nm": 50, "633 nm": 52, "650 nm": 53}, "permittivity_at_633_nm": {"ε1": -3.8, "ε2": 10}, "interband_ε2": {"0.5 eV": 35, "0.75 eV": 10, "1 eV": 4.8, "1.25 eV": 3.5, "1.5 eV": 4.4, "2 eV": 9.6, "3 eV": 8.6, "5 eV": 8.0}, "plasmonic_quality_−ε1/ε2_at_633_nm": 0.38, "colour_CIELAB": {"L*": 76, "a*": -1, "b*": 3, "C*": 3}, "sunlight_absorbed_by_an_opaque_piece_percent": 31, "daylight_through_a_10_nm_film_percent": 37, "width_of_hyperbolic_range_eV": 0.0, "absorption_of_a_small_sphere_in_water_um2_per_um3": {"400 to 700 nm": 26, "700 to 1350 nm": 5.5}, "mean_interband_ε2_from_800_to_2500_nm": 8.5}, "ground_state": {"method": "r²SCAN", "program": "dft", "energy_above_hull_meV_per_atom": 82, "magnetic_order": "none"}, "notes_on_the_results": {"notes": ["The free electrons' plasma energy is 7.59 eV (7.7 across c and 7.5 along c). The mean ε₁ first rises through zero at 3.93 eV, but with an ε₂ of 6.3 that is too damped to count as a plasmon. The lowest zero that is sharp, or has little loss, is the plasmon at 11.52 eV.", "Up to 8 eV, the mean ε₂ of the transitions between bands has local peaks of 11 at 2.3 eV and 9.7 at 5.7 eV. It is already over 1 at 0.3 eV, the lowest energy that is looked at, so no onset is given. A clear window, in which it stays under 1 just above the plasmon, is looked for only where the plasmon lies under 5 eV.", "At 633 nm, depending on the polarisation, it reflects 49% across c and 56% along c, a contrast of 7 points.", "Between 0.5 and 5 eV, a small sphere of it in water absorbs with its most prominent peak at 4.00 eV, where its cross-section for each volume is 51 μm² per μm³ and ε is −0.05 + 6.3i for the polarisation that absorbs most. The sphere's plasmon needs ε₁ near −3.5 and a small ε₂.", "From 3.91 eV to 4.01 eV, ε₁ is negative for one polarisation and positive for another, and that is the widest of several such stretches. But to count as hyperbolic it has to be larger in size than ε₂ in both, and no such range is 0.05 eV wide. Within that stretch it comes nearest at 3.96 eV, where ε is 0.19 + 6.2i across c and −0.16 + 6.4i along c."]}, "run_times": {"this_property": ["r²SCAN single point with independent-particle optics (4 atoms, 800 k-points, 200-point k-mesh for the optics, 64 bands, k·p interpolation between the k-points): 48 s on 4 vCPUs (Intel Xeon)."]}}